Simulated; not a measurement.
{"formula": "Lu2Ni3B6", "space_group": "Cmmm", "property": "surface energy and work function", "of": {"face": "(1 1 0)", "termination": "2 B, with Lu at 0.62 Å beneath it as cut"}, "method": {"name": "r²SCAN on a slab", "program": "dft", "known_error": "In our r²SCAN tests on four faces of Fe and Ni, work functions were 0.25 to 1.0 eV too low, and Fe's mean surface energy matched measurement; other magnets' are untested."}, "notes": ["The slab was started in the crystal's magnetic order, and no other was tried at the face.", "The surface stress is rough: in our test on one face of a metal, it went from 0.8 to 1.9 N/m with the mesh and the thickness.", "The cut breaks 41.1 Lu–B (2.70 to 2.72 Å), 10.3 B–B (1.71 to 1.73 Å) and 10.3 Lu–Ni (2.83 Å) bonds per nm², for the two new faces together.", "The slab is bare and stoichiometric. A learned potential (PET-OMat) chose its cut and starting positions, from which r²SCAN relaxed it. A reconstruction may have been missed, and no other thickness was tried."], "caution": "The crystal's structure or ground state is in some doubt; see the notes after the results.", "values": {"surface_energy_J_per_m2": 2.72, "work_function_eV": 4.59, "tensile_surface_stress_averaged_over_directions_N_per_m": 0.2, "outer_atoms_move_out_from_slab_middle_A": {"B": -0.12}}, "structure": {"cell": {"a": 7.598, "b": 8.557, "c": 3.401}, "sites": [["Lu", "4i", 0, 0.2239, 0], ["Ni", "2c", 0.5, 0, 0.5], ["Ni", "4g", 0.2737, 0, 0], ["B", "4h", 0.1125, 0, 0.5], ["B", "8q", 0.2331, 0.3497, 0.5]], "relaxed_in": "r²SCAN", "starting_structure": "a measured one from the Crystallography Open Database", "slab": {"atoms": 22, "thickness_A": 11.4, "surface_cell": {"a": 3.4, "b": 5.72, "gamma": 90.0}}}, "ground_state": {"method": "r²SCAN", "program": "dft", "energy_above_hull_meV_per_atom": 0, "magnetic_order": "ferromagnetic", "kind_of_order_is_decided_in_this_method": false}, "notes_on_the_results": {"notes": ["The remaining notes are on the crystal's structure and ground state.", "The magnetic order is undecided, since the lowest states are too close to rank with confidence. DFT often gives a metal weak moments that the real one lacks, so this one's may not be real."]}, "run_times": {"this_property": ["The learned potential PET-OMat, first guess at the structure, which DFT may not use (11 atoms): 13 s on 4 vCPUs (AMD EPYC).", "The learned potential PET-OMat, screening and relaxations of candidate slabs, 3 runs (at most 96 atoms): from 65 s (1 face) to 2.7 min (13 faces) on 16 vCPUs, summing to 5.1 min.", "r²SCAN relaxation in a fixed cell, 4 runs (spin-polarised, cell with vacuum): from 49 s (22 atoms, 77 k-points, 6 steps) to 8.9 min (55 atoms, 35 k-points, 5 steps) on 16 vCPUs, summing to 15 min.", "r²SCAN single point, 9 runs: from 42 s (11 atoms, 2,048 k-points, spin-polarised) to 2.6 min (33 atoms, 128 k-points, spin-polarised, cell with vacuum) on 16 vCPUs, summing to 11 min.", "Together these used 8.2 vCPU-hours.", "These runs were for 3 cuts of its faces together."]}}